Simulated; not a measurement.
{"formula": "Ba6ZnRu2O12", "space_group": "C2/m", "property": "electric field gradients and quadrupole couplings", "method": {"name": "r²SCAN", "program": "dft", "known_error": "In our tests on 74 crystals, none a known magnet or with a U, 83 quadrupole couplings lay typically 10% from the measured ones, but small ones can be far off, and in four salts with nearly degenerate d orbitals Fe's Mössbauer splittings were mostly 1.6 to 3 times too large."}, "notes": ["The gradients are for atoms at rest. Vzz is the tensor's principal value of largest size. A coupling is the size of eQVzz/h, for the isotope's tabulated quadrupole moment Q (Stone, IAEA, INDC(NDS)-0833, 2021). A site's number counts its element's sites in the structure's order.", "The gradients are those of the magnetic state, whose order, uneven filling of the orbitals or slight distortion can give a site a gradient or an asymmetry that the structure's symmetry forbids. Where it makes a site's atoms differ, the largest is given. An NQR line leaves out the hyperfine field of that order, which would split it.", "The remaining notes are on the crystal's structure and ground state.", "r²SCAN can choose the wrong magnetic order, or give one to a crystal that really has none."], "caution": "The crystal's structure or ground state is in some doubt; see the notes after the results.", "structure": {"cell": {"a": 17.32, "b": 5.772, "c": 7.17, "beta": 113.69}, "sites": [["Ba", "4i", 0.1146, 0, 0.7084], ["Ba", "4i", 0.2102, 0, 0.2874], ["Ba", "4i", 0.4523, 0, 0.7168], ["Zn", "2a", 0, 0, 0], ["Ru", "4i", 0.3319, 0, 0.0011], ["O", "4e", 0.25, 0.25, 0], ["O", "4i", 0.0513, 0, 0.3056], ["O", "4i", 0.2804, 0, 0.6978], ["O", "4i", 0.3807, 0, 0.304], ["O", "8j", 0.0904, 0.2678, 0.9992]], "relaxed_in": "r²SCAN", "starting_structure": "a guess, made by putting other elements into another crystal's structure, and relaxing or resizing it with learned potentials"}, "values": {"sites": {"Ba1": {"Vzz_1e21_V_per_m2": -4.95, "asymmetry": 0.52, "isotope": "137Ba", "quadrupole_coupling_size_MHz": 28.2, "highest_NQR_line_MHz": 14.8}, "Ba2": {"Vzz_1e21_V_per_m2": 2.64, "asymmetry": 0.68, "isotope": "137Ba", "quadrupole_coupling_size_MHz": 15.1, "highest_NQR_line_MHz": 8.11}, "Ba3": {"Vzz_1e21_V_per_m2": 3.89, "asymmetry": 0.66, "isotope": "137Ba", "quadrupole_coupling_size_MHz": 22.2, "highest_NQR_line_MHz": 11.9}, "Zn": {"Vzz_1e21_V_per_m2": -10.6, "asymmetry": 0.02, "Vzz_axis": "towards a neighbouring O", "isotope": "67Zn", "quadrupole_coupling_size_MHz": 31.1, "highest_NQR_line_MHz": 9.34}, "Ru": {"Vzz_1e21_V_per_m2": -3.28, "asymmetry": 0.26, "isotope": "101Ru", "quadrupole_coupling_size_MHz": 36.5, "highest_NQR_line_MHz": 10.8}, "O1": {"Vzz_1e21_V_per_m2": 8.31, "asymmetry": 0.17, "isotope": "17O", "quadrupole_coupling_size_MHz": 5.15, "highest_NQR_line_MHz": 1.54}, "O2": {"Vzz_1e21_V_per_m2": 4.23, "asymmetry": 0.15, "isotope": "17O", "quadrupole_coupling_size_MHz": 2.62, "highest_NQR_line_MHz": 0.782}, "O3": {"Vzz_1e21_V_per_m2": 6.1, "asymmetry": 0.01, "isotope": "17O", "quadrupole_coupling_size_MHz": 3.78, "highest_NQR_line_MHz": 1.13}, "O4": {"Vzz_1e21_V_per_m2": 6.12, "asymmetry": 0.06, "isotope": "17O", "quadrupole_coupling_size_MHz": 3.79, "highest_NQR_line_MHz": 1.14}, "O5": {"Vzz_1e21_V_per_m2": 8.9, "asymmetry": 0.05, "isotope": "17O", "quadrupole_coupling_size_MHz": 5.51, "highest_NQR_line_MHz": 1.65}}}, "ground_state": {"method": "r²SCAN", "program": "dft", "energy_above_hull_meV_per_atom": 0, "magnetic_order": "antiferromagnetic"}, "notes_on_the_results": {"notes": ["The remaining notes are on the crystal's structure and ground state.", "Without a U, the gap in r²SCAN of a compound with moments on an open d shell can be several times too narrow.", "The ground state leaves out spin–orbit coupling, which is strong on Ru, and can change or remove the moments, and with them the order and any gap."]}, "run_times": {"this_property": ["r²SCAN single point with electric field gradients (21 atoms, 128 k-points, spin-polarised): 50 s on 16 vCPUs (AMD EPYC)."]}}